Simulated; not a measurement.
{"formula": "Fe3Rh4Si", "space_group": "I4/mmm", "property": "phonon-limited electrical resistivity", "method": {"name": "An attempt at harmonic phonons and their coupling to each spin's electrons by linear response in PBEsol, without spin–orbit coupling", "program": "dft", "known_error": "It leaves out magnons and disorder of the spins, and in our tests it gave 0.24 to 0.79 times the measured resistivities of seven magnets that are ordered at 300 K, and Fe's current a polarisation of 21%, against 77% measured in a film (arXiv:2412.20531)."}, "notes": ["It's in PBEsol since we don't run r²SCAN's linear response on magnets.", "The remaining notes are on the crystal's structure and ground state.", "r²SCAN puts the magnetic metals Cr, Fe and Co too low in energy beside many of their compounds, so one that has been made can seem unstable, most of all where that element is among its competing phases.", "r²SCAN can give a metal moments that are too large, or that the real one lacks, and can choose the wrong order."], "caution": "The crystal's structure or ground state is in some doubt; see the notes after the results.", "values": {"resistivity_300K_microohm_cm": null}, "structure": {"cell": {"a": 4.077, "c": 12.659}, "sites": [["Fe", "2a", 0, 0, 0], ["Fe", "4e", 0, 0, 0.2504], ["Rh", "8g", 0, 0.5, 0.1173], ["Si", "2b", 0, 0, 0.5]], "relaxed_in": "r²SCAN", "starting_structure": "a calculated one from the Alexandria database"}, "ground_state": {"method": "r²SCAN", "program": "dft", "energy_above_hull_meV_per_atom": 19, "magnetic_order": "ferromagnetic"}, "notes_on_the_results": {"notes": ["No value is given. In PBEsol it has an imaginary harmonic phonon, of 6.1i meV at q = (0.4, 0.2, 1) in the reciprocal axes of the cell that is given. In this magnetic order the crystal may distort, or be held by its atoms' own motion, or the functional may be wrong. In that phonon, Fe has 53% of the atoms' mean square displacement and Rh 41%. That displacement is 50% along c and 50% in the plane of a and b. Of the mean square motion between Fe and its nearest neighbours (Rh and Fe), 34% is along the bonds and the rest across them. The run stops at the first phonon past about 2.5i meV, so any that it hadn't reached may be more strongly imaginary. There were 2 runs, in which the phonons' mesh, the k-points and the Fermi surface's mesh stood for supercells of the following widths. At 11, 34 and 91 Å, some phonons came out imaginary between the calculated wavevectors. At 13, 38 and 101 Å, a calculated phonon was imaginary, at 6.1i meV. For the linear response, the crystal was first relaxed again in PBEsol, where its volume is 2.6% smaller. The moments within its atoms' spheres are 10% below the ground state's, and its net moment is 11.61 μB per formula unit, against the ground state's 12.56.", "The remaining notes are on the crystal's structure and ground state.", "The ground state leaves out spin–orbit coupling, which is strong on Rh, and can change or remove the moments, and with them the order and any gap."]}, "run_times": {"this_property": ["PBEsol single point (8 atoms, 100 k-points, spin-polarised): 10 s on 4 vCPUs (Intel Xeon Platinum 8259CL).", "PBEsol single point (8 atoms, 864 k-points, spin-polarised): 4 s on 16 vCPUs (AMD EPYC).", "PBEsol relaxation (8 atoms, 400 k-points, spin-polarised, 6 steps): 25 s on 4 vCPUs (Intel Xeon Platinum 8175M).", "PBEsol DFPT electron–phonon coupling with its ground state and Boltzmann resistivity, stopped early after an imaginary phonon, 2 runs (8 atoms, spin-polarised): 27 min (675 k-points, 25-point q-mesh) and 29 min (432 k-points, 16-point q-mesh) on 60 vCPUs (Intel Xeon).", "Together these used 56 vCPU-hours."]}}